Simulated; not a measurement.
{"formula": "K3Y(BO3)2", "space_group": "P-3m1", "property": "relaxed structure and formation energy", "method": {"name": "r²SCAN", "program": "dft", "known_error": "On oxides and halides in our tests, it missed measured formation enthalpies by 0.07 eV per atom and volumes by 1% on average. Its competing phases and elements may have used any of our builds. Put on one zero, their energies agreed within 0.13 meV per atom in nine of ten, but about one magnetic run in fifty ended in another state."}, "notes": ["A learned potential took the relaxation's first steps, and DFT finished it. No distortion of lower symmetry was looked for, except any that an order of spins or orbitals brings, so the crystal may be unstable against one.", "The hull is built from a list of measured and predicted phases of these elements, in the same method. Most of those were relaxed by a learned potential and then loosely by DFT, which in a few left the potential's cell as it was.", "In our tests the cohesive energies of 22 transition metals missed by 0.4 eV per atom on average, and a compound carries its elements' errors in proportion.", "A label such as K1 counts that element's sites, in the structure's order.", "The formation energy is relative to bcc K, hcp Y (ferromagnetic in r²SCAN, unlike the real metal; the moments lower that metal by about 40 meV per Y atom), α-rhombohedral B and O₂ molecules.", "The gap in r²SCAN is typically 20 to 30% too narrow, by our tests."], "structure": {"cell": {"a": 5.524, "c": 6.797}, "sites": [["K", "1a", 0, 0, 0], ["K", "2d", "1/3", "2/3", 0.2571], ["Y", "1b", 0, 0, 0.5], ["B", "2d", "1/3", "2/3", 0.702], ["O", "6i", 0.1887, 0.8113, 0.7012]], "relaxed_in": "r²SCAN", "before_relaxation": {"source": "a calculated one from the Alexandria database", "space_group": "P-3m1", "cell": {"a": 5.576, "c": 6.923}, "sites": [["K", "1a", 0, 0, 0], ["K", "2d", "1/3", "2/3", 0.2587], ["Y", "1b", 0, 0, 0.5], ["B", "2d", "1/3", "2/3", 0.7007], ["O", "6i", 0.1889, 0.8111, 0.7]]}}, "values": {"formation_energy_eV_per_atom": -2.695, "energy_above_hull_meV_per_atom": 6, "cohesive_energy_eV_per_atom": 5.7, "band_gap_eV": 3.52, "gap_is_direct": true, "least_direct_gap_eV": 3.52, "density_g_per_cm3": 2.99, "volume_Å3_per_atom": 14.97, "magnetic_order": "none", "dimensions_of_bonding": 3, "is_polar": false, "nearest_neighbours_Å": {"B–O": 1.38, "Y–O": 2.27, "K–O": 2.72}, "neighbours": {"K1": "6 O at 2.72 Å", "K2": "9 O (6 at 2.78 and 3 at 3.32 Å)", "Y": "6 O at 2.27 Å [YO₆ octahedron]", "B": "3 O at 1.38 Å", "O": "1 B at 1.38 Å, 1 Y at 2.27 Å and 4 K (1 at 2.72, 2 at 2.78 and 1 at 3.32 Å)"}, "shortest_distances_of_other_pairs_Å": {"K–B": 3.02, "K–Y": 3.4, "K–K": 3.64}, "lowest_mixture_of_other_formulas": [{"formula": "K4B2O5", "space_group": "C2/c", "share_of_atoms": 0.55, "formation_energy_eV_per_atom": -2.24, "structure_is_by_analogy": true}, {"formula": "K3Y3(BO3)4", "space_group": "P2_1/c", "share_of_atoms": 0.367, "formation_energy_eV_per_atom": -3.009, "structure_is_from": "the Materials Project"}, {"formula": "Y2O3", "space_group": "Ia-3", "share_of_atoms": 0.083, "formation_energy_eV_per_atom": -3.871, "structure_is_from": "the Materials Project"}], "energy_above_that_mixture_meV_per_atom": -37}, "notes_on_the_results": {"notes": ["Through its 6 O, Y shares corners with 6 B. Through its 3 O, B shares corners with 3 Y. That count leaves out K.", "The crystal lies 6 meV per atom above another structure of this formula, one from the Materials Project in space group Pnnm. That structure has a formation energy of −2.701 eV per atom and 14.8 Å³ per atom, and is listed with 24 atoms in its primitive cell. On its own mesh of k-points, that structure's gap is 3.7 eV in r²SCAN. The Materials Project or the COD lists a sample in that space group.", "No moments survive from a start with parallel spins.", "The band gap is direct, at Γ."]}, "run_times": {"relaxation_and_ground_state": ["The learned potential PET-MAD, first guess at the structure, which DFT may not use (12 atoms): 10 s on 4 vCPUs (AMD EPYC).", "r²SCAN single point, 2 runs (12 atoms): 11 s (4×4×4 k-mesh, spin-polarised) and 12 s (288 k-points) on 4 vCPUs (Intel Xeon).", "r²SCAN relaxation (12 atoms, 4×4×4 k-mesh, 6 steps): 14 s on 4 vCPUs (Intel Xeon).", "r²SCAN single point with band energies, 2 runs (12 atoms, 4×4×4 k-mesh): 9 s (bands at 7 k-points) and 10 s (bands at 38 k-points) on 4 vCPUs (Intel Xeon).", "Together these used 4.4 vCPU-minutes."]}}